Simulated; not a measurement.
{"material": "amorphous SiO₂/largely crystalline HfO₂ with an oxide layer of 50% Lu and 50% Pa", "family": "dipole layers between amorphous silica and largely crystalline hafnia", "design": {"dopant": "Lu", "codopant": "Pa", "share": 50}, "added_cations_1e14_per_cm2": {"Lu": 3.63, "Pa": 3.63}, "method": "Learned potentials made this structure. NEP89 quenched the two films, and PET-MAD relaxed them, and then, with every mass set to 25 u, melted the middle of the stack at 5000 K, held it at 3200 K for 4.5 ps, cooled it to 1400 K in 9 ps and then to 100 K, and relaxed it. r²SCAN at 500 eV (PAW, Γ point, dipole correction) then relaxed it for up to 12 steps, towards 0.12 eV/Å. Atoms tagged 0 stayed where the potentials put them, and those tagged 2 moved as one body. The undoped stacks' and crystalline oxides' values were calculated beforehand in the DFT code, with the same PAW files. A threshold shift is the vacuum step of a blank, which is the same stack with a layer of HfO₂, less this stack's.", "check_against_measurements": "This method missed its check: for six elements, differences between mean shifts were 0.32 V off, where 0.25 was allowed and predicting no change gives 0.44. That supports a large change's direction, and not its size. The other quantities are unchecked. No measured shift was compared for Lu. No measured shift was compared for Pa.", "limits": "There is no silicon channel, gate metal or fixed charge, and the layer was put at the interface by hand. The potentials have no explicit long-range electrostatics. PET-MAD's energies favour large dipoles more than r²SCAN's do, so it probably exaggerates differences between layers. The slab's free faces can set its gap. The melt's height is fixed by an assumed volume for each oxide, which the added thickness mostly repeats.", "note": "This is one small glass. Its step scatters from glass to glass by 0.6 to 1.2 V, depending on the layer, so only the mean of many is a prediction. A state's shares are as the DFT code divides it among the atoms, and another division would give other shares.", "zero_of_the_shifts": "The blank only adds HfO₂ to HfO₂, which should shift nothing, yet its vacuum step lies 0.26 ± 0.05 V from that of the stack with no layer, for an unknown cause. So the zero of these shifts is unsure by about that much, and those from the blank were mostly more negative than the measured ones.", "threshold_shift_of_all_cells_V": {"mean": 0.011, "standard_error": 0.061, "cells": 128, "mean_from_the_stack_with_no_layer": 0.276}, "r2SCAN": {"vacuum_step_hafnia_less_silica_eV": -1.29, "slab_gap_eV": 2.786, "highest_filled_state_shares": {"O": 0.84, "Si": 0.02, "Hf": 0.0, "Pa": 0.09, "Lu": 0.04}, "lowest_empty_state_shares": {"O": 0.1, "Si": 0.0, "Hf": 0.01, "Pa": 0.89, "Lu": 0.0}, "threshold_shift_V": -0.295, "largest_force_left_eV_per_angstrom": 0.101, "dopants": {"Lu": {"effective_coordination_number": 5.75, "oxygen_bond_angstrom": 2.227, "share_of_its_oxygens_on_Si": 0.6, "share_of_its_oxygens_on_Hf": 0.5}, "Pa": {"effective_coordination_number": 4.87, "oxygen_bond_angstrom": 2.135, "share_of_its_oxygens_on_Si": 0.3, "share_of_its_oxygens_on_Hf": 0.6}}, "Si_O_Si_bridges": 36, "oxygens_on_one_Si": 24, "O_O_bonds": 0}, "structure_from_the_learned_potentials": {"cell_angstrom": [10.5, 10.5, 29.0], "elements": "O O Si O O O O Si O O O Si O O O Si O Si Si O O O O O O O Si O Si Si O O O Si O O Si O Si O Si O O O O Si O O Si O Si O O O O Si O O Si O O Si Si O O Si Si O Si Si O O O Hf O Hf O Hf Hf Hf Hf Hf O O O O O Hf O O O O O O O Hf O Hf O Hf O Hf O O Hf O Hf O Hf O O O Hf O O O O Hf O O O O O Hf O Hf Hf O O O Hf O Hf O O O O Hf O Hf O O O O O Pa O O O O Pa O O Lu O Pa Lu O O Pa Lu O O O O O Lu O", "tags": "011101100111100111110100110110010101000001100110000011000111101100001101111222121222221211121211222122211122121111222122121211211211111122222121111111111111111111111111", "positions_angstrom": [[8.967, 6.445, 8.103], [7.761, 8.516, 13.018], [1.288, 4.424, 14.487], [4.955, 6.634, 9.78], [9.405, 0.626, 7.989], [6.393, 4.789, 10.842], [9.169, 4.71, 10.157], [9.169, 3.607, 6.234], [5.308, 5.463, 5.275], [4.862, 10.361, 11.47], [8.544, 0.222, 15.409], [7.582, 7.362, 11.909], [4.041, 5.29, 12.12], [7.286, 8.563, 7.866], [1.901, 3.538, 7.516], [1.769, 10.4, 10.687], [8.893, 10.307, 10.707], [2.028, 4.309, 8.948], [9.77, 10.309, 9.338], [2.769, 9.619, 9.662], [4.008, 9.13, 7.355], [1.024, 9.253, 11.575], [6.119, 5.39, 7.708], [0.86, 5.498, 8.776], [7.448, 0.617, 12.932], [10.363, 7.98, 13.594], [3.455, 10.267, 8.351], [6.802, 1.022, 10.266], [9.56, 6.607, 13.81], [6.698, 5.622, 6.156], [3.082, 10.198, 5.193], [0.633, 0.536, 9.755], [2.336, 0.606, 7.527], [9.692, 10.328, 16.511], [7.866, 4.524, 5.809], [1.689, 3.597, 10.338], [9.377, 0.523, 6.362], [7.292, 7.122, 5.8], [1.704, 3.716, 5.913], [3.676, 7.601, 5.06], [1.979, 0.696, 5.932], [6.019, 6.944, 12.164], [8.664, 6.224, 12.472], [3.804, 6.419, 7.24], [4.608, 0.813, 8.874], [4.526, 1.874, 15.161], [6.845, 2.605, 7.925], [8.884, 2.026, 5.91], [8.414, 7.812, 8.777], [9.402, 3.874, 7.819], [4.685, 5.792, 8.431], [0.396, 0.261, 5.784], [3.663, 4.639, 8.994], [3.562, 0.605, 15.554], [2.661, 4.949, 5.35], [9.754, 5.168, 8.724], [0.123, 4.007, 5.551], [3.793, 1.77, 19.925], [1.189, 8.691, 13.069], [5.503, 6.085, 15.346], [7.849, 7.571, 10.31], [7.172, 8.71, 6.232], [7.955, 0.895, 11.448], [2.445, 0.998, 11.634], [8.358, 9.813, 5.863], [4.127, 9.036, 5.739], [3.829, 6.07, 5.657], [2.122, 2.226, 5.356], [5.23, 5.871, 11.224], [5.151, 0.996, 10.405], [5.762, 9.239, 5.566], [9.739, 8.75, 8.885], [5.69, 2.173, 18.25], [7.43, 3.321, 18.477], [8.772, 2.214, 17.227], [3.865, 9.512, 22.405], [0.363, 5.631, 23.885], [2.112, 1.675, 23.509], [6.958, 9.693, 14.373], [7.36, 4.268, 22.415], [5.378, 5.868, 19.841], [2.113, 6.928, 23.513], [9.103, 5.678, 21.934], [7.365, 8.076, 23.94], [9.101, 0.427, 21.922], [0.363, 8.073, 23.936], [3.892, 9.778, 20.254], [0.362, 4.265, 22.411], [5.839, 7.37, 18.522], [6.101, 1.328, 15.183], [1.729, 9.871, 14.033], [5.616, 8.397, 22.125], [7.34, 4.737, 20.174], [2.112, 5.677, 21.93], [4.91, 2.564, 10.729], [1.947, 9.922, 16.144], [7.36, 2.823, 23.938], [7.362, 9.514, 22.406], [9.109, 3.151, 22.122], [9.342, 5.745, 19.76], [9.112, 8.398, 22.122], [0.362, 9.513, 22.407], [7.357, 0.381, 23.88], [0.356, 4.49, 20.397], [7.273, 8.831, 18.286], [0.371, 9.89, 20.338], [9.108, 1.677, 23.508], [5.611, 3.151, 22.124], [2.038, 0.6, 19.702], [5.614, 5.68, 21.932], [5.7, 4.764, 18.195], [3.587, 6.907, 19.613], [7.946, 2.32, 15.322], [2.195, 1.957, 17.98], [3.864, 0.378, 23.879], [2.114, 3.148, 22.119], [0.363, 2.821, 23.931], [9.218, 0.504, 19.854], [5.61, 0.428, 21.92], [3.863, 8.072, 23.936], [3.168, 8.198, 16.138], [2.113, 8.398, 22.121], [7.085, 8.468, 16.222], [5.614, 6.927, 23.518], [8.316, 6.973, 18.342], [0.31, 2.896, 17.584], [5.61, 1.674, 23.509], [8.938, 10.074, 17.98], [3.905, 4.475, 20.253], [0.354, 0.38, 23.878], [5.548, 0.746, 19.796], [0.178, 1.776, 19.409], [1.93, 5.73, 19.823], [2.594, 5.356, 14.771], [7.268, 3.995, 16.342], [7.432, 9.64, 20.202], [7.359, 5.631, 23.896], [9.111, 6.928, 23.518], [3.859, 2.82, 23.938], [3.863, 4.264, 22.412], [2.11, 0.425, 21.926], [9.302, 4.355, 18.313], [3.862, 5.63, 23.887], [4.242, 3.164, 16.061], [0.103, 9.054, 16.171], [3.815, 3.295, 18.159], [2.468, 7.682, 13.019], [4.146, 2.113, 13.593], [5.619, 9.99, 18.223], [2.23, 9.836, 18.159], [7.189, 6.162, 16.564], [8.626, 2.37, 11.215], [0.42, 6.914, 19.512], [3.701, 0.056, 13.184], [0.375, 0.968, 16.547], [3.914, 6.998, 14.37], [3.168, 3.218, 11.882], [0.722, 3.73, 15.822], [8.692, 6.494, 15.143], [7.161, 3.342, 9.572], [3.943, 8.581, 18.374], [8.829, 3.171, 13.87], [0.136, 5.406, 13.775], [1.97, 4.511, 18.209], [7.558, 1.788, 19.847], [1.391, 3.444, 13.188], [9.893, 3.852, 12.161], [5.07, 8.998, 14.096]]}, "structure_after_r2SCAN": {"cell_angstrom": [10.5, 10.5, 29.0], "elements": "O O Si O O O O Si O O O Si O O O Si O Si Si O O O O O O O Si O Si Si O O O Si O O Si O Si O Si O O O O Si O O Si O Si O O O O Si O O Si O O Si Si O O Si Si O Si Si O O O Hf O Hf O Hf Hf Hf Hf Hf O O O O O Hf O O O O O O O Hf O Hf O Hf O Hf O O Hf O Hf O Hf O O O Hf O O O O Hf O O O O O Hf O Hf Hf O O O Hf O Hf O O O O Hf O Hf O O O O O Pa O O O O Pa O O Lu O Pa Lu O O Pa Lu O O O O O Lu O", "tags": "011101100111100111110100110110010101000001100110000011000111101100001101111222121222221211121211222122211122121111222122121211211211111122222121111111111111111111111111", "positions_angstrom": [[8.967, 6.445, 8.103], [7.946, 8.63, 12.95], [1.581, 4.57, 14.264], [4.961, 6.708, 9.735], [9.405, 0.626, 7.989], [6.479, 4.884, 10.685], [9.25, 4.7, 10.169], [9.169, 3.607, 6.234], [5.308, 5.463, 5.275], [5.067, 10.329, 11.367], [8.899, 0.386, 15.212], [7.705, 7.46, 11.889], [4.198, 5.351, 12.054], [7.286, 8.563, 7.866], [1.901, 3.538, 7.516], [1.84, 10.458, 10.628], [9.03, 10.208, 10.686], [2.017, 4.319, 8.937], [9.853, 10.269, 9.285], [2.792, 9.584, 9.644], [4.008, 9.13, 7.355], [1.064, 9.361, 11.536], [6.119, 5.39, 7.708], [0.86, 5.498, 8.776], [7.599, 0.712, 12.803], [10.688, 7.957, 13.526], [3.455, 10.267, 8.351], [6.99, 0.959, 10.1], [9.846, 6.596, 13.602], [6.698, 5.622, 6.156], [3.082, 10.198, 5.193], [0.692, 0.566, 9.688], [2.336, 0.606, 7.527], [10.06, 10.516, 16.3], [7.866, 4.524, 5.809], [1.684, 3.603, 10.345], [9.377, 0.523, 6.362], [7.292, 7.122, 5.8], [1.704, 3.716, 5.913], [3.676, 7.601, 5.06], [1.979, 0.696, 5.932], [6.135, 7.012, 12.144], [8.809, 6.35, 12.371], [3.804, 6.419, 7.24], [4.608, 0.813, 8.874], [4.853, 1.977, 14.948], [6.792, 2.697, 7.887], [8.884, 2.026, 5.91], [8.414, 7.812, 8.777], [9.402, 3.874, 7.819], [4.685, 5.792, 8.431], [0.396, 0.261, 5.784], [3.645, 4.66, 9.041], [3.881, 0.719, 15.353], [2.661, 4.949, 5.35], [9.754, 5.168, 8.724], [0.123, 4.007, 5.551], [4.222, 2.003, 19.649], [1.416, 8.817, 12.994], [5.814, 6.32, 15.222], [7.852, 7.631, 10.285], [7.172, 8.71, 6.232], [8.123, 0.87, 11.318], [2.619, 1.058, 11.493], [8.358, 9.813, 5.863], [4.127, 9.036, 5.739], [3.829, 6.07, 5.657], [2.122, 2.226, 5.356], [5.366, 5.958, 11.143], [5.348, 0.953, 10.301], [5.762, 9.239, 5.566], [9.782, 8.718, 8.811], [6.112, 2.376, 18.019], [7.844, 3.503, 18.258], [9.16, 2.39, 17.026], [4.315, 9.767, 22.146], [0.813, 5.885, 23.626], [2.562, 1.93, 23.25], [7.206, 9.844, 14.298], [7.81, 4.523, 22.156], [5.827, 6.085, 19.593], [2.563, 7.182, 23.254], [9.553, 5.933, 21.675], [7.815, 8.33, 23.681], [9.551, 0.682, 21.663], [0.813, 8.328, 23.677], [4.363, 10.014, 20.003], [0.812, 4.519, 22.152], [6.25, 7.557, 18.242], [6.424, 1.449, 15.038], [1.89, 10.055, 13.918], [6.066, 8.652, 21.866], [7.773, 4.946, 19.947], [2.562, 5.932, 21.671], [5.205, 2.547, 10.623], [2.282, 10.045, 15.988], [7.81, 3.078, 23.679], [7.812, 9.768, 22.147], [9.559, 3.406, 21.863], [9.774, 5.961, 19.507], [9.562, 8.652, 21.862], [0.812, 9.768, 22.148], [7.807, 0.636, 23.621], [0.813, 4.722, 20.129], [7.711, 9.017, 18.077], [0.804, 10.129, 20.082], [9.558, 1.932, 23.249], [6.061, 3.406, 21.865], [2.444, 0.845, 19.461], [6.064, 5.934, 21.673], [6.16, 4.97, 17.954], [4.033, 7.137, 19.383], [8.289, 2.455, 15.121], [2.578, 2.187, 17.755], [4.314, 0.633, 23.62], [2.564, 3.403, 21.86], [0.813, 3.076, 23.672], [9.644, 0.735, 19.61], [6.06, 0.683, 21.661], [4.313, 8.327, 23.677], [3.492, 8.347, 15.962], [2.563, 8.653, 21.862], [7.524, 8.591, 16.03], [6.064, 7.182, 23.259], [8.693, 7.164, 18.168], [0.692, 3.095, 17.359], [6.06, 1.928, 23.25], [9.321, 10.291, 17.77], [4.359, 4.705, 19.977], [0.804, 0.635, 23.619], [5.985, 0.944, 19.538], [0.586, 2.018, 19.209], [2.359, 5.979, 19.55], [2.799, 5.615, 14.55], [7.648, 4.161, 16.087], [7.851, 9.86, 19.967], [7.809, 5.886, 23.637], [9.561, 7.183, 23.258], [4.309, 3.075, 23.679], [4.313, 4.519, 22.153], [2.56, 0.68, 21.667], [9.694, 4.561, 18.076], [4.312, 5.885, 23.628], [4.568, 3.272, 15.845], [0.437, 9.204, 16.039], [4.225, 3.487, 17.955], [2.856, 8.025, 12.868], [4.486, 2.168, 13.374], [6.071, 10.189, 17.962], [2.652, 10.051, 17.968], [7.553, 6.294, 16.384], [8.833, 2.309, 11.031], [0.845, 7.132, 19.219], [3.901, 0.099, 13.053], [0.75, 1.145, 16.348], [4.236, 7.148, 14.19], [3.446, 3.267, 11.72], [0.987, 3.988, 15.629], [9.102, 6.445, 15.008], [7.275, 3.308, 9.54], [4.378, 8.797, 18.126], [9.238, 3.145, 13.65], [0.41, 5.395, 13.383], [2.449, 4.747, 17.952], [7.977, 2.001, 19.631], [1.809, 3.451, 13.123], [10.328, 3.677, 11.88], [5.334, 9.129, 14.008]]}, "run_times": ["melt and quench of 2 cells with the learned potential PET-MAD, 64 runs (168 atoms): 2,762 to 5,632 s each on 4 vCPUs (AMD EPYC, Intel Xeon).", "r²SCAN relaxation, 128 runs (168 atoms): 359 to 2,607 s each on 16 vCPUs (AMD EPYC, Intel Xeon).", "HSE06 single point, 4 runs (168 atoms): 468 to 1,078 s each on 16 vCPUs (AMD EPYC, Intel Xeon)."]}